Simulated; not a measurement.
{"step": "CH3CH2OH* → CH3CHOH* + H*", "covered_by": "CH2CHCHCH2*, 2 in the cell, or 1.8 a nm²", "face": "Mo(110)", "about": "Part of a network of reactions for the thermal atomic layer deposition of Mo on itself. The slab was cut from the crystal at rev-vdW-DF2's lattice (a = 3.149 Å), and is 6.7 Å thick, with its lowest 50% of atoms held. In rev-vdW-DF2's tests of this slab with Cl, CO and an adatom, a finer k-mesh than the energies' moved an energy of adsorption by up to 0.03 eV (1.5%), a wider cell (where the site was the same) by 0.02 eV (0.8%), and more held layers by 0.02 eV (0.9%), where the percentages are of those energies' mean size. ", "method": "Plane-wave PAW DFT in our DFT code. rev-vdW-DF2 made the structures and vibrations, from starts that learned potentials proposed, and r²SCAN+rVV10, optB88-vdW and RPBE are single points on those structures. optB88-vdW is close kin to rev-vdW-DF2, so their agreement shows little. RPBE has no dispersion, so it binds large fragments too weakly, to the slab and to each other. A star marks what is adsorbed. Energies are electronic, with no zero-point energy unless they say so. PET-MAD ran with D3 dispersion. The slab is Mo64, with its lowest 32 atoms held, in a cell of 1.12 nm² by 25 Å, with a dipole correction. Its k-mesh is 2×2 shifted for structures and 3×3 for energies, which are extrapolated from a Gaussian smearing of 0.2 eV. Each energy had a search for lower electronic states. rev-vdW-DF2's also tested for a magnet, and the other methods have spin only where it found one. In a bond or a structure the slab's atoms are marked (s) and the layer's (l), and z is from the slab's highest atom under the layer alone. Atoms count as bonded within 1.22 times the sum of their covalent radii plus 0.1 Å, and hollows of different stacking aren't told apart. Wavenumbers are with the slab held still, so by the reduced mass the stretch of a bond to one of its atoms is too low, by up to about half where that atom is much the lighter. The layer is held still too, so the stretch of a heavy atom's bond to one of its light atoms can be several times too low. The layer's copies are spectators, and whatever the equation names is added to them. Every structure has that same count, which stay whole on the slab but are arranged anew, and its energy is taken against the layer alone, as its own search arranged it, which needn't be the lowest way. What is added can squeeze the spectators into the rest of a small cell, which can cost more than on a wide face at this coverage. Only a metal atom that is added, bare or in a complex, may bond to spectators, and not if one of its ligands is their like. Any other bond to one counts as another species, and so as another step. Whether such a layer would form, or last at a process's temperature, isn't tested here. Each reactant and product is at its lowest found, in a cell of its own with the whole layer.", "the_layer_alone_in_rev-vdW-DF2": {"copies_by_their_bonds": {"C to 2 Mo (×4); H to 1 Mo": 1, "C to 1 Mo; C to 2 Mo (×2); C to 3 Mo; H to 1 Mo (×2)": 1}}, "search": "The learned potential PET-MAD began 18 scans and 40 guesses with the bonds half made, tried tops in 64 further arrangements of the spectators, and refined the lowest. DFT tried 3 of its lowest paths, and a lower one may exist. Moves between sites, of the spectators too, are taken to be faster than the step.", "known_errors": ["Against 15 barriers of small molecules on Ru, Rh, Ir and NiAl, derived from measurements (three are those of functionals that match molecular beams, one of them RPBE), the mean absolute error was 0.41 eV (46% of the mean size) in rev-vdW-DF2, 0.50 (55%) in r²SCAN+rVV10, 0.35 (39%) in optB88-vdW and 0.16 (18%) in RPBE. On average rev-vdW-DF2 put the 7 from the gas 0.56 eV (77%) too low, the 5 splittings on the surface 0.29 eV (31%) too low and the 3 recombinations 0.28 eV (22%) too high. In rev-vdW-DF2, 29 differences between them of over 0.2 eV (0.87 on average) were 58% off, and 86% had the right sign. So rev-vdW-DF2 missed our pass mark (0.2 eV and 25%, with differences under 50% off and 85% right in sign). RPBE met it. Trends between faces are barely tested. No measured case had a halogen, a precursor or a large ligand, or was on Mo or a silicide.", "That check is of clean faces. Among spectators only two values were checked, water's binding among O on Ru and CO's barrier to burning among O on Rh (with 0.44 of a layer, against the measured 0.5), and the mean absolute error was 0.18 eV (20% of the mean size) in rev-vdW-DF2, 0.33 (37%) in r²SCAN+rVV10, 0.18 (21%) in optB88-vdW and 0.27 (30%) in RPBE. These are too few for a pass.", "A lower arrangement may exist. A fragment that is no step's reactant has seldom had such a start.", "Of 161 random states and tops on covered faces, a search twice as long from another seed found one lower by over 0.1 eV for 29 (18%), by 1.12 eV at most, and only a higher one for 25. It found one for 1 of the 2 that had none.", "In 14 random cases with no spin in the narrower cells, VASP's r²SCAN+rVV10 gave the saddles' heights over their two ends within 0.008 eV of this program's on average (1.0% of their mean size), and 0.04 eV at worst."], "outcome": "The top is a saddle that was converged on DFT's forces, with a negative curvature along its mode. DFT relaxations from its two sides gave the structures before and after it. Those could stop at 0.05 eV/Å, so either may be a shelf and no true minimum.", "top_above_the_reactants_eV": {"covered": {"rev-vdW-DF2": 0.65, "r²SCAN+rVV10": 0.68, "optB88-vdW": 0.76, "RPBE": 0.82, "range": "0.17 eV, 23% of their mean size (0.11 eV without RPBE)"}, "clean": {"rev-vdW-DF2": 0.66, "r²SCAN+rVV10": 0.69, "optB88-vdW": 0.74, "RPBE": 0.78}}, "top_above_the_free_molecule_eV": {"covered": {"rev-vdW-DF2": -0.17, "r²SCAN+rVV10": -0.27, "optB88-vdW": -0.14, "RPBE": 0.86, "range": "1.13 eV, 314% of their mean size (0.13 eV without RPBE)", "signs": "differ, but only by RPBE's"}, "clean": {"rev-vdW-DF2": -0.27, "r²SCAN+rVV10": -0.38, "optB88-vdW": -0.22, "RPBE": 0.65}}, "top_above_the_products_eV": {"covered": {"rev-vdW-DF2": 1.1, "r²SCAN+rVV10": 1.25, "optB88-vdW": 1.11, "RPBE": 0.98, "range": "0.27 eV, 24% of their mean size (0.15 eV without RPBE)"}, "clean": {"rev-vdW-DF2": 1.12, "r²SCAN+rVV10": 1.24, "optB88-vdW": 1.12, "RPBE": 1.01}}, "reaction_energy_eV": {"covered": {"rev-vdW-DF2": -0.45, "r²SCAN+rVV10": -0.57, "optB88-vdW": -0.35, "RPBE": -0.16, "range": "0.41 eV, 107% of their mean size (0.22 eV without RPBE)", "signs": "agree"}, "clean": {"rev-vdW-DF2": -0.47, "r²SCAN+rVV10": -0.54, "optB88-vdW": -0.39, "RPBE": -0.23}}, "rise_of_the_top_from_the_clean_face_eV": {"rev-vdW-DF2": 0.1, "r²SCAN+rVV10": 0.12, "optB88-vdW": 0.08, "RPBE": 0.21, "range": "0.13 eV, 102% of their mean size (0.04 eV without RPBE)", "signs": "agree"}, "rates": {"about": "By transition-state theory, at kT/h over the highest in free energy of the top and the two sides, with no tunnelling, diffusion or count of equivalent paths. Where two fragments meet, a constant is per site, and is to be multiplied by both coverages. The adsorbate's atoms vibrate harmonically on a rigid slab, with imaginary modes and those under 50 cm⁻¹ raised to that, which understates the entropy of what is loosely bound. They leave out the layer's own vibrations and the entropy of its arrangements.", "°C": [200, 300, 400], "forward": {"rev-vdW-DF2_zero_point_change_to_the_top_eV": -0.19, "rev-vdW-DF2_prefactor_over_the_top_at_300_°C_per_s": "3.1e+12", "log10_rate_constant_per_s": {"rev-vdW-DF2": [7.5, 8.4, 9.1], "r²SCAN+rVV10": [7.2, 8.2, 8.9], "optB88-vdW": [6.3, 7.4, 8.3], "RPBE": [5.7, 6.9, 7.8], "range": [1.8, 1.5, 1.3], "range_without_RPBE": [1.2, 1.0, 0.8]}}, "backward": {"rev-vdW-DF2_zero_point_change_to_the_top_eV": -0.01, "rev-vdW-DF2_prefactor_over_the_top_at_300_°C_per_s": "1.3e+13", "log10_rate_constant_per_s": {"rev-vdW-DF2": [1.4, 3.5, 5.0], "r²SCAN+rVV10": [-0.2, 2.2, 3.9], "optB88-vdW": [1.3, 3.4, 4.9], "RPBE": [2.7, 4.6, 5.9], "range": [2.9, 2.4, 2.0], "range_without_RPBE": [1.6, 1.3, 1.1]}}, "from_the_gas": {"about": "Of an ideal gas that is trapped at every collision, and then either leaves or takes this step, on 15 sites a nm². It assumes a free way to where the path begins, which may be a ready hole in the layer, so the real chance may be orders of magnitude lower.", "collisions_per_site_and_s_at_10_Pa": [12000.0, 11000.0, 10000.0], "log10_chance_per_collision_if_the_way_in_is_free": {"rev-vdW-DF2": [-1.3, -1.8, -2.0], "r²SCAN+rVV10": [-0.4, -0.9, -1.3], "optB88-vdW": [-1.6, -2.0, -2.2], "RPBE": [-12.3, -10.8, -9.7], "range": [11.9, 9.9, 8.4], "range_without_RPBE": [1.2, 1.1, 0.9]}}}, "in_rev-vdW-DF2": {"apart": {"CH3CH2OH*": "O to 2 Mo", "CH3CHOH*": "C to 2 Mo; H to 1 Mo; O to 1 Mo", "H*": "H to 3 Mo"}, "along_the_path": {"before": {"eV_against_the_top_on_the_structures_mesh": -0.62, "parting_C5–H6_Å": 1.11, "bonded": "O to 1 Mo"}, "top": {"eV_against_the_top_on_the_structures_mesh": 0.0, "parting_C5–H6_Å": 1.47, "bonded": "C to 1 Mo; H to 1 Mo; O to 1 Mo"}, "after": {"eV_against_the_top_on_the_structures_mesh": -0.96, "parting_C5–H6_Å": 2.67, "bonded": "C to 2 Mo; H to 3 Mo; O to 1 Mo"}}, "at_the_top": {"bonds_to_the_slab_Å": {"C5–Mo(s)": [2.44], "H6–Mo(s)": [1.85], "O8–Mo(s)": [2.3]}, "own_bonds_Å": {"C1–H2": 1.1, "C1–H3": 1.1, "C1–H4": 1.1, "C1–C5": 1.51, "C5–H7": 1.1, "C5–O8": 1.46, "O8–H9": 0.99}, "bader_charge_e": -0.42, "bader_charges_e": {"C1": 0.03, "H2": 0.02, "H3": -0.01, "H4": 0.01, "C5": 0.22, "H6": -0.16, "H7": 0.04, "O8": -1.08, "H9": 0.52}, "work_function_eV": {"the_layer_alone": 3.86, "with_it": 3.57}, "wavenumbers_cm-1": "1041i 80 106 142 198 226 259 352 456 487 771 789 879 1001 1044 1065 1208 1298 1346 1421 1432 1630 2912 2934 2977 3004 3234", "to_the_nearest_spectators_Å": ["H7–H(l) 2.43", "H9–H(l) 2.76"], "structure_Å": "C1 0.00 0.00 3.47; H2 -0.21 1.08 3.54; H3 -0.97 -0.53 3.38; H4 0.50 -0.33 4.40; C5 0.87 -0.25 2.26; H6 -0.22 -0.19 1.29; H7 1.82 0.31 2.33; O8 1.27 -1.64 2.15; H9 0.44 -2.20 2.16; Mo(s) 0.83 0.52 -0.05; Mo(s) 1.78 -2.05 -0.06; H(l) 4.24 0.35 2.09; H(l) 0.46 -4.96 2.18"}}, "doubts": ["The barrier to getting through the layer from the gas has no estimate here, and may be what limits this step."], "run_times": ["a search for a fragment's layers with the learned potential PET-MAD (114 atoms): 840 s on 16 vCPUs (AMD EPYC).", "anneals by molecular dynamics, and relaxations with a learned potential, and not DFT (84 atoms): 120 s on one shared H100.", "relaxations with a learned potential, and not DFT (84 atoms): 2 s on one shared H100.", "rev-vdW-DF2 relaxation of a slab in our DFT code, 5 runs (84 atoms): 67 to 103 s each on 16 vCPUs (AMD EPYC).", "rev-vdW-DF2 single point on a slab in our DFT code, with a search for lower electronic states, 3 runs (84 to 93 atoms): 36 to 447 s each on 16 vCPUs (AMD EPYC).", "a search for a fragment's poses with the learned potential PET-MAD (73 atoms): 307 s on 16 vCPUs (AMD EPYC).", "a search for a step's saddles with the learned potential PET-MAD, 2 runs (73 to 93 atoms): 495 to 1,491 s each on 16 vCPUs (AMD EPYC).", "a search for a fragment's poses among spectators with the learned potential PET-MAD (93 atoms): 263 s on 16 vCPUs (AMD EPYC).", "rev-vdW-DF2 search for a saddle and its ends in our DFT code, with the learned potential PET-MAD choosing the steps (93 atoms): 1,006 s on 16 vCPUs (AMD EPYC).", "r²SCAN+rVV10 single point on a slab in our DFT code, with a search for lower electronic states, 2 runs (84 to 93 atoms): 192 to 217 s each on 16 vCPUs (AMD EPYC).", "optB88-vdW single point on a slab in our DFT code, with a search for lower electronic states, 2 runs (84 to 93 atoms): 81 to 94 s each on 16 vCPUs (AMD EPYC).", "RPBE single point on a slab in our DFT code, with a search for lower electronic states, 2 runs (84 to 93 atoms): 46 to 56 s each on 16 vCPUs (AMD EPYC).", "rev-vdW-DF2 force constants of an adsorbate by finite differences in our DFT code, 2 runs (93 atoms): 476 to 655 s each on 16 vCPUs (AMD EPYC)."]}